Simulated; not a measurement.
{"formula": "HfZr2Pd4Sb4", "space_group": "I-42m", "property": "effective masses", "method": {"name": "r²SCAN without spin–orbit coupling or phonons, as the bare bands' conductivity masses, averaged over each edge's carriers at 300 K", "program": "The DFT code and BoltzTraP2 26.3.1", "known_error": "In our tests against HSE06 with spin–orbit coupling, r²SCAN's mean masses were 8% off for the electrons of 12 semiconductors and 13% off for the holes of nine, which were mostly too light."}, "notes": ["A carrier's mass is the harmonic mean over directions.", "The distance to the next band is the least at one k-point, among the states within 0.1 eV of the edge.", "Spin–orbit coupling on its heavy atoms can change the masses markedly.", "Spin–orbit coupling splits a degenerate valence top, and can make the holes' density-of-states mass lighter.", "Coordinates of k are in the reciprocal axes of the conventional cell."], "caution": "The crystal's structure or ground state is in some doubt; see the notes after the results.", "structure": {"cell": {"a": 6.337, "c": 12.507}, "sites": [["Hf", "2a", 0, 0, 0], ["Zr", "4d", 0, 0.5, 0.25], ["Pd", "8i", 0.2389, 0.2389, 0.128], ["Sb", "4c", 0, 0.5, 0], ["Sb", "4e", 0, 0, 0.2605]], "relaxed_in": "r²SCAN", "starting_structure": "a calculated one from the Open Quantum Materials Database"}, "values": {"electron_mass_mₑ": 0.4, "electron_masses_by_direction_mₑ": {"in the ab plane": 0.33, "along c": 0.75}, "electron_density_of_states_mass_mₑ": 0.41, "effective_density_of_conduction_states_at_300_K_per_cm3": 6.5e+18, "conduction_bottom_at": "zone-boundary point k = (0, 0, 1)", "distance_to_the_next_conduction_band_eV": 0.07, "hole_mass_mₑ": 0.6, "hole_masses_by_direction_mₑ": {"in the ab plane": 0.54, "along c": 0.78}, "hole_density_of_states_mass_mₑ": 1.4, "effective_density_of_valence_states_at_300_K_per_cm3": 4.4e+19, "valence_top_at": "Γ", "distance_to_the_next_valence_band_eV": 0.0}, "ground_state": {"method": "r²SCAN", "program": "dft", "energy_above_hull_meV_per_atom": 0, "magnetic_order": "none"}, "notes_on_the_results": {"notes": ["Two bands meet at the valence top.", "The remaining notes are on the crystal's structure and ground state.", "Without spin–orbit coupling, a narrow gap in r²SCAN of a compound of Sb, Te, Hg or Tl can be too wide as well as too narrow."]}, "run_times": {"this_property": ["r²SCAN single point with band energies (11 atoms, 5×5×5 k-mesh, bands at 27 k-points): 16 s on 4 vCPUs (AMD EPYC).", "r²SCAN single point with band energies, 5 runs (11 atoms, 5×5×5 k-mesh): from 21 s (bands at 248 k-points) to 37 s (bands at 320 k-points) on 16 vCPUs (AMD EPYC), summing to 2.2 min.", "BoltzTraP2, band interpolation and Boltzmann transport (11 atoms, 6 bands, 651 irreducible k-points): 14 s on 4 vCPUs (Intel Xeon).", "Together these used 38 vCPU-minutes."]}}